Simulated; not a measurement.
{"formula": "MoO(AsF6)F3", "space_group": "P2_1/c", "property": "point defect", "of": {"defect": "F vacancy", "site": ["F", "4e", 0.4182, 0.6385, 0.7718]}, "method": {"name": "r²SCAN+rVV10 supercell at one k-point, searched from several starting structures in PBEsol, corrected for its size, and set against HSE06's band edges", "program": "VASP 6.6.1, with our DFT code for the band edges and the permittivity, and pydefect 0.10.1 for the correction", "known_error": "Seven anion vacancies' levels were 0.6 eV from measured ones on average; formation energies were 0.5 eV off for Schottky and Frenkel pairs, nearly all in halides, and a like calculation of neutral oxygen vacancies was 0.8 eV off."}, "notes": ["The remaining notes are on the crystal's structure and ground state.", "In a wide-gap oxide of Ti, V, Nb, Ta, Mo or W, the gap in r²SCAN+rVV10 is typically 0 to 15% below the measured edge of absorption, by our tests."], "caution": "Some of these results are doubtful; see the notes after them.", "structure": {"cell": {"a": 7.089, "b": 9.907, "c": 11.312, "beta": 126.25}, "sites": [["Mo", "4e", 0.0223, 0.1849, 0.1647], ["As", "4e", 0.3931, 0.0102, 0.6897], ["O", "4e", 0.2434, 0.746, 0.4196], ["F", "4e", 0.0133, 0.5134, 0.2979], ["F", "4e", 0.0325, 0.142, 0.0118], ["F", "4e", 0.173, 0.2507, 0.3496], ["F", "4e", 0.1683, 0.1391, 0.6498], ["F", "4e", 0.1918, 0.6111, 0.1505], ["F", "4e", 0.2826, 0.0179, 0.5089], ["F", "4e", 0.4039, 0.115, 0.2793], ["F", "4e", 0.4182, 0.6385, 0.7718], ["F", "4e", 0.4917, 0.0088, 0.8691]], "relaxed_in": "r²SCAN+rVV10", "starting_structure": "a guess, made by putting other elements into another crystal's structure, and relaxing or resizing it with learned potentials"}, "values": {"stable_charges": null, "transition_levels": null, "formation_energy_with_fermi_level_at_valence_band_top_eV": null, "formation_energy_with_fermi_level_in_mid_gap_eV": null}, "ground_state": {"method": "r²SCAN+rVV10", "program": "our DFT code", "energy_above_hull_meV_per_atom": 0, "magnetic_order": "none"}, "notes_on_the_results": {"notes": ["Charges from +1 to −3 were calculated, in a supercell of 96 atoms whose images lie 11.3 Å apart. There, at one mean-value k-point, away from Γ, VASP relaxed ten defect structures with PBEsol, and then, with r²SCAN+rVV10, the best at each charge that the defect held. A relaxation stops, often at its first step in the second functional, once it is predicted to gain under 4 meV more in the first or 8 meV in the second, and that gain is counted. One that runs out of steps may have up to 50 meV left. The size correction (after Kumagai and Oba) uses a static permittivity of 3.3 to 6.9 by axis. Of three sites it is on the one that is lowest at a charge of +1, by 0.17 and 0.31 eV in PBEsol. Its other charges were started only there, and on another site its levels may differ. Of the nine sites that F has, only three were calculated.", "The band edges are HSE06's, by our DFT code, 5.6 eV apart. Aligned by the mean electrostatic potential, HSE06's valence-band top lies 1.15 eV below r²SCAN+rVV10's, and its conduction-band bottom 0.43 eV above r²SCAN+rVV10's, whose gap is 3.99 eV with the supercell's settings. Unless it is said below, a deep level stays put while those edges move, so its depth changes by that edge's shift.", "The defect's levels aren't settled, since at a charge of 0, −2 and −3 a run didn't finish or didn't settle.", "The study goes on without counting those runs of the defect, so none of the numbers below is settled. That leaves no calculated state at a charge of −2 and −3, though one there may be stable. It may lie far lower, so any formation energy below may be far too high, and any charge beyond those that were calculated is a guess. As the Fermi level rises through the gap, the defect's charge goes from +1 to 0, then −1. (+1/0) lies 4.10 eV above the valence-band top and 1.48 eV below the conduction-band bottom. (0/−1) lies 4.73 eV above the valence-band top and 0.85 eV below the conduction-band bottom. A missing state could only deepen the donor level.", "At a charge of +1, its nearest As (at first 1.71 Å away) moves about 0.1 Å outwards. At a charge of 0, with one unpaired electron and 82% of the atoms' spin on one As and two F, its nearest As (at first 1.71 Å away) moves about 0.1 Å inwards. At a charge of −1, its nearest As (at first 1.71 Å away) moves about 0.3 Å inwards.", "Formation energy, not settled: 0.23 eV with the Fermi level in mid-gap (−2.56 eV at the valence-band top and 0.69 eV at the conduction-band bottom), under the conditions of growth that favour the defect most, with a chemical potential, counted from the element at 0 K, of −2.19 eV for F, in equilibrium with solid MoOF₄ from the Materials Project and solid As₂F₈ (structure by analogy). Under the conditions that favour it least, it costs 0.12 eV more. Where the energy is below zero, the defect would form until it had moved the Fermi level.", "At a charge of 0 the defect can capture a hole from the valence-band top, which frees 4.10 eV. Its luminescence isn't settled, since its levels aren't, so these numbers are only for information. The atoms then move, by 6.3 amu^½ Å in mass-weighted distance, and give 2.54 eV to phonons, so the emission peaks at 1.56 eV. Of that relaxation, 0.40 eV is the correction for the cell's size, mostly for the ions' polarisation beyond it. The motion and its forces are only those within the cell. By the forces that set off that motion, the phonons' mean energy is 45 meV, and so the Huang–Rhys factor is 56. That makes the band 0.80 eV wide at half its height in the cold, and 0.95 eV at 300 K. The two states' parabolas cross 0.24 eV up, which is the classical barrier to capture without light. Any error in HSE06's gap passes into these energies.", "At a charge of 0, −2 and −3 at least one starting structure didn't settle, or rearranged the whole cell, and is left out."]}, "run_times": {"this_property": ["Our DFT code, r²SCAN single point, 2 runs (48 atoms): 10 s (16 k-points) and 29 s (72 k-points) on 16 vCPUs (AMD EPYC).", "Our DFT code, r²SCAN single point with band energies, 3 runs (48 atoms): from 13 s (36 k-points, bands at 4 k-points) to 35 s (16 k-points, bands at 69 k-points) on 16 vCPUs (AMD EPYC), summing to 74 s.", "Our DFT code, HSE06 single point with band energies (48 atoms, 12 k-points, bands at 1 k-point): 4.6 min on 16 vCPUs (AMD EPYC).", "Our DFT code, r²SCAN DFPT Γ-point phonons, permittivity and Born charges with their ground state (48 atoms, 16 k-points, further k-points of its own for the field's response): 2.3 min on 16 vCPUs (AMD EPYC).", "pydefect, finite-size charge corrections, 8 runs: 2 to 6 s each on 4 vCPUs, summing to 29 s.", "Its runs, timed or not, include those on the perfect crystal, and any on an element, but not those behind its hull of competing phases."]}}